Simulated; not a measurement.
{"formula": "C4H4CuO6", "space_group": "P2_12_12", "property": "effective masses", "method": {"name": "r²SCAN+rVV10 without spin–orbit coupling or phonons, as the bare bands' conductivity masses, averaged over each edge's carriers at 300 K", "program": "The DFT code and BoltzTraP2 26.3.1"}, "notes": ["A carrier's mass is the harmonic mean over directions.", "The distance to the next band is the least at one k-point, among the states within 0.1 eV of the edge.", "A density-of-states mass is that of one band with both spins which would hold as many carriers.", "The moments are held in their order, which a real crystal may have lost at 300 K. Another order, even of nearly the same energy, can halve or double a heavy mass.", "Values are capped at 50 mₑ. A heavier mass is only rough, and the interpolation's noise can make it far too light.", "Coordinates of k are in the reciprocal axes of the conventional cell.", "The remaining notes are on the crystal's structure and ground state.", "r²SCAN binds monovalent Cu in oxides too weakly against divalent Cu and the metal, by about 0.1 eV for each Cu atom in our test against measurement. So it makes Cu₂O unstable against CuO and Cu, though the real one is stable.", "Without a U, the gap in r²SCAN+rVV10 of a compound with moments on an open d shell can be several times too narrow.", "r²SCAN+rVV10 can choose the wrong magnetic order, or give one to a crystal that really has none."], "caution": "Some of these results are doubtful; see the notes after them.", "values": {"electron_mass_mₑ": 26, "electron_masses_by_direction_mₑ": {"along c": 12, "along a": 46, "along b": "over 50"}, "electron_density_of_states_mass_mₑ": 12, "effective_density_of_conduction_states_at_300_K_per_cm3": 1.1e+21, "conduction_bottom_at": "zone-boundary point k = (0.5, 0, 0)", "distance_to_the_next_conduction_band_of_its_spin_eV": 0.0, "distance_to_the_conduction_bottom_of_the_other_spin_eV": 2.59, "hole_mass_mₑ": 8.4, "hole_masses_by_direction_mₑ": {"along b": 5.4, "along a": 7.5, "along c": 25}, "hole_density_of_states_mass_mₑ": 4.0, "effective_density_of_valence_states_at_300_K_per_cm3": 2e+20, "valence_top_at": "Γ", "distance_to_the_next_valence_band_of_its_spin_eV": 0.0, "distance_to_the_valence_top_of_the_other_spin_eV": 0.43}, "structure": {"cell": {"a": 4.928, "b": 11.691, "c": 8.921}, "sites": [["Cu", "4c", 0.0785, 0.2125, 0.2541], ["H", "4c", 0.1567, 0.917, 0.9], ["H", "4c", 0.164, 0.3613, 0.891], ["H", "4c", 0.2213, 0.0515, 0.6227], ["H", "4c", 0.2473, 0.9903, 0.3365], ["C", "4c", 0.0278, 0.9355, 0.9967], ["C", "4c", 0.0965, 0.8435, 0.5393], ["C", "4c", 0.09, 0.0534, 0.524], ["C", "4c", 0.2373, 0.1298, 0.9761], ["O", "4c", 0.1425, 0.6228, 0.1442], ["O", "4c", 0.1599, 0.7847, 0.4259], ["O", "4c", 0.1622, 0.8998, 0.1332], ["O", "4c", 0.1715, 0.687, 0.9105], ["O", "4c", 0.1888, 0.8305, 0.6688], ["O", "4c", 0.2446, 0.0625, 0.3901]], "relaxed_in": "r²SCAN+rVV10", "starting_structure": "a measured one from the Crystallography Open Database"}, "ground_state": {"method": "r²SCAN+rVV10", "program": "dft", "energy_above_hull_meV_per_atom": 160, "magnetic_order": "ferromagnetic", "kind_of_order_is_decided_in_this_method": false}, "notes_on_the_results": {"notes": ["Electrons, whose edge lies at the zone-boundary point k = (0.5, 0, 0): 12.5 mₑ along c, 46.0 along a and 63 along b, with a harmonic mean of 25.5. Their density-of-states mass, that of one band with both spins which would hold as many carriers as all their valleys do, is 12.1 mₑ. Two bands of one spin meet at the edge, to within 5 meV. The other spin's edge lies about 2.59 eV higher.", "The gap of these bands, 1.32 eV, is well under HSE06's, 4.04, but HSE06 can overstate the gaps of such compounds, so either may be the nearer.", "The remaining notes are on the crystal's structure and ground state.", "The magnetic order is undecided, since the lowest states are too close to rank with confidence.", "The gap depends on the order: in r²SCAN+rVV10 and on the same k-points, another state, with opposed spins and no net moment, has a gap that is 0.12 eV wider."], "on_the_method": {"known_error": "We have no test on magnets or on bands as narrow as its electrons' and holes', whose masses depend strongly on the functional, and whose real carriers often hop as small polarons."}}, "run_times": {"this_property": ["r²SCAN+rVV10 single point with band energies, 6 runs (60 atoms, 96 k-points, spin-polarised): from 51 s (bands at 1 k-point) to 7.2 min (bands at 320 k-points) on 16 vCPUs (AMD EPYC), summing to 22 min.", "BoltzTraP2, band interpolation and Boltzmann transport (60 atoms, 10 bands, 242 irreducible k-points): 4 s on 4 vCPUs (Intel Xeon).", "Together these used 5.8 vCPU-hours."]}}